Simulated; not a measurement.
{"formula": "Sr2Ca2SbAsO", "space_group": "I4mm", "property": "large polarons", "method": {"name": "r²SCAN+rVV10, by Fröhlich's model and Feynman's solution of it, from the band masses, the Born charges and the vibrations at Γ, with the response to a field in r²SCAN", "program": "dft", "known_error": "In our tests on six simple semiconductors and halides, the electrons' coupling lay within 20% of the value that follows from measurements in five (listed by Devreese, arXiv:cond-mat/0004497) and was half of it in CuCl (whose measured phonon we took from memory), and holes, edges of d or f bands and compounds of Pb, Bi or Po weren't tested."}, "notes": ["Spin–orbit coupling is left out. Where an edge is made of the levels of Sb or As, other than s levels, it can change that carrier's mass severalfold, and the other values change with the mass.", "Masses are in electron masses, at the polar phonons' energy from each band edge, and α is the Fröhlich coupling. The model leaves out short-range forces, which can trap a carrier whatever its α.", "Here k is in the reciprocal vectors of the cell that is given.", "The remaining notes are on the crystal's structure and ground state.", "The gap in r²SCAN+rVV10 is typically 20 to 30% too narrow, by our tests.", "With spin–orbit coupling a gap in r²SCAN+rVV10 is usually too narrow, so it needn't be nearer the real one than the gap without."], "caution": "Some of these results are doubtful; see the notes after them.", "structure": {"cell": {"a": 4.679, "c": 16.557}, "sites": [["Sr", "2a", 0, 0, 0], ["Sr", "2a", 0, 0, 0.3387], ["Ca", "4b", 0, 0.5, 0.1601], ["Sb", "2a", 0, 0, 0.7981], ["As", "2a", 0, 0, 0.5336], ["O", "2a", 0, 0, 0.1564]], "relaxed_in": "r²SCAN+rVV10", "starting_structure": "a calculated one from the Open Quantum Materials Database"}, "values": {"electron_frohlich_coupling": 0.975, "electron_polaron_binding_meV": 28, "electron_polaron_mass_m_e": 0.29, "hole_frohlich_coupling": 1.42, "hole_polaron_binding_meV": 41, "hole_polaron_mass_m_e": 0.71, "mean_longitudinal_polar_phonon_meV": 29}, "ground_state": {"method": "r²SCAN+rVV10", "program": "dft", "energy_above_hull_meV_per_atom": 8, "magnetic_order": "none"}, "notes_on_the_results": {"notes": ["ε∞ is 7.08 and ε₀ is 17.3, and 1/ε∞ − 1/ε₀, as a mean over directions, is 0.0835. The longitudinal polar modes that screen most lie between 14 and 48 meV. One mean stands for them only roughly.", "Electrons, at the zone-boundary point k = (0, 0, 1): the conductivity mass is 0.24, and α uses ⟨√m⟩² = 0.27. Summed over the polar modes, α is 0.98, and with a mean phonon of 29 meV the length √(ħ/2mω) is 22.2 Å. The polaron is bound by 28.4 meV, and its mass is 0.29. With the band's anisotropy, the coupling is taken to add to the polaron's mass as α = 1.12 would in a round band. By direction and band, the masses run from about 0.17 to 0.94 or more, so one mass stands for them only roughly.", "Holes, at Γ: the conductivity mass is 0.50, and α uses ⟨√m⟩² = 0.56, over 2 bands. Summed over the polar modes, α is 1.42, and with a mean phonon of 29 meV the length √(ħ/2mω) is 15.4 Å. The polaron is bound by 41.3 meV, and its mass is 0.71. With the band's anisotropy, the coupling is taken to add to the polaron's mass as α = 1.90 would in a round band. By direction and band, the masses run from about 0.15 to 6.4 or more, so one mass stands for them only roughly. At the zone-boundary point k = (0, 0, 1) the valence bands are within 0.04 eV of this edge, which a parabola with that conductivity mass wouldn't be, so the holes' values are rough.", "With so narrow a calculated gap, ε∞ and a light band's mass can be far off, and the polarons' values with them."]}, "run_times": {"this_property": ["r²SCAN+rVV10 finite-difference Γ-point phonons with their ground state (7 atoms, 147 k-points): 77 s on 16 vCPUs (AMD EPYC).", "r²SCAN DFPT permittivity and Born charges with their ground state (7 atoms, 147 k-points, 588-point k-mesh for the density and further k-points of its own for the field's response): 59 s on 16 vCPUs (AMD EPYC).", "r²SCAN+rVV10 single point with band energies, 2 runs (7 atoms, 75 k-points, bands at 49 k-points): 15 s each on 4 vCPUs (AMD EPYC).", "Together these used 38 vCPU-minutes."]}}